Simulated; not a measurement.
{"formula": "Na5VO5", "space_group": "Pbcm", "property": "orbital make-up of the electronic states", "method": {"name": "r²SCAN, with Löwdin's projections of the states", "program": "our DFT code", "known_error": "In our tests on 61 crystals, our DFT code and VASP agreed within 0.05 eV on a centre and 1 point on a share nine times in ten, but another choice of orbitals often changes a share by 10 to 60% of itself, and typically moves a centre by 0.1 eV, or by 0.3 for an early metal's d and 0.7 for a metal's p."}, "notes": ["Our DFT code projects the states on free atoms' orbitals, made orthogonal by Löwdin's method, and our own script averages over energy, so counts and shares are approximate.", "A shell's centre is the mean energy of the middle 80% of its filled states, over all its element's atoms, and its marks are the means around their 10% and 90% points. Its count includes its share of the bonds, so a formally empty shell has one too.", "What a shell has below the lowest energy that is counted, as in the 2s bands of N, O and F, is left out, so its count can be short.", "Energies are from the valence-band top, and states are counted down to −12 eV. A shell may have gaps between its marks, so its centre is a mean and needn't be a level. Weight in a distant band can pull a mark far out, and the centre too.", "The shares of the highest filled and the lowest empty state are means over any states that are degenerate with them. Those within 0.3 eV can differ, since a flatter band nearby can outweigh that state.", "The rest of the states lies in shells that aren't named, such as most elements' outer s, or in no orbital, as between the atoms. Most metals' empty p shells aren't projected on, so their neighbours' counts and shares take in part of that weight.", "The remaining notes are on the crystal's structure and ground state.", "In our tests on thirteen oxides of pentavalent V, the gap in r²SCAN was from 13% narrower than the measured one to 30% wider, and more often wider."], "caution": "The crystal's structure or ground state is in some doubt; see the notes after the results.", "structure": {"cell": {"a": 5.742, "b": 15.951, "c": 6.564}, "sites": [["Na", "4c", 0.0209, 0.25, 0], ["Na", "4d", 0.1754, 0.0839, 0.25], ["Na", "4d", 0.5061, 0.2307, 0.25], ["Na", "8e", 0.2805, 0.5814, 0.0145], ["V", "4d", 0.2877, 0.4071, 0.25], ["O", "4d", -0.0089, 0.9461, 0.25], ["O", "4d", 0.1404, 0.6726, 0.25], ["O", "4d", 0.4812, 0.4887, 0.25], ["O", "8e", 0.3448, 0.1532, 0.5391]], "relaxed_in": "r²SCAN", "starting_structure": "a calculated one from the Materials Project"}, "values": {"filled_shells": {"V 3d": {"electrons_per_atom": 3.0, "centre_eV": -4.58, "lower_mark_eV": -4.9, "upper_mark_eV": -4.1}, "O 2p": {"electrons_per_atom": 5.1, "centre_eV": -2.85, "lower_mark_eV": -4.7, "upper_mark_eV": -0.2}}, "shares_within_0.3_eV_of_the_valence_band_top_percent": {"O 2p": 93, "V 3d": 1, "the rest": 7}, "shares_within_0.3_eV_of_the_conduction_band_bottom_percent": {"V 3d": 68, "O 2p": 27, "the rest": 6}, "shares_of_the_highest_filled_state_percent": {"O 2p": 95, "V 3d": 1, "the rest": 5}, "shares_of_the_lowest_empty_state_percent": {"V 3d": 68, "O 2p": 23, "the rest": 9}}, "ground_state": {"method": "r²SCAN", "program": "our DFT code", "energy_above_hull_meV_per_atom": 0, "magnetic_order": "none"}, "notes_on_the_results": {"notes": ["The remaining notes are on the crystal's structure and ground state.", "Learned potentials relaxed some other structures of this formula and put them higher, and DFT didn't calculate them, so one may still be lower."]}, "run_times": {"this_property": ["Our DFT code, r²SCAN single point with density of states (44 atoms, 60 k-points, 360-point k-mesh for the density of states): 95 s on 16 vCPUs (AMD EPYC)."]}}